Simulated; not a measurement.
{"formula": "ZrFe4B2", "space_group": "P4_2/mnm", "property": "magnetocrystalline anisotropy and orbital moments", "method": {"name": "r²SCAN with spin–orbit coupling, in the projected form, by second variation, summed by tetrahedra, without the spins' canting", "program": "dft", "known_error": "On 20 ferromagnetic metals in our tests, given their measured structures and orders, it had the measured easy direction for 16 and the anisotropy constant within a factor of two for 10, but another order can reverse its sign. r²SCAN has no unique form for spins that can tilt. On 60 random magnets with small cells, in the DFT code but with smearing, older PAW data and coarser k-meshes, the spin–orbit part in its multicollinear form, which we trust less, differed from the projected form's by a median of 21%, and had the other sign for 6."}, "notes": ["These values belong to the calculated collinear order, which may well not be the real one, and another order would have others.", "The anisotropy field is 2K/M, the magnetic hardness is √(K/μ₀M²), and the bound on the energy product is for a coercivity as large as that field.", "The anisotropy is for 0 K, and includes the dipolar energy. We haven't tested the orbital moments against measurements.", "The remaining notes are on the crystal's structure and ground state.", "r²SCAN puts the magnetic metals Cr, Fe and Co too low in energy beside many of their compounds, so one that has been made can seem unstable, most of all where that element is among its competing phases.", "r²SCAN can give a metal moments that are too large, or that the real one lacks, and can choose the wrong order."], "structure": {"cell": {"a": 7.037, "c": 3.114}, "sites": [["Zr", "2a", 0, 0, 0], ["Fe", "8i", 0.1707, 0.5833, 0], ["B", "4f", 0.2867, 0.2867, 0]], "relaxed_in": "r²SCAN", "starting_structure": "a calculated one, made by putting other elements into a structure from the Materials Project or the Crystallography Open Database and relaxing it with the learned potential PET-OMat"}, "values": {"anisotropy_constant_MJ_per_m3": 0.36, "anisotropy_energy_meV_per_magnetic_atom": 0.044, "easy_axis": "c", "direction_is_clear_of_the_k_point_error": true, "anisotropy_field_T": 0.7, "magnetic_hardness_parameter": 0.52, "bound_on_the_energy_product_kJ_per_m3": 333, "spin_magnetisation_T": 1.29, "orbital_moments_μB": {"spins along c": {"Zr": -0.015, "Fe": 0.052, "B": -0.003}, "spins along a": {"Zr": -0.015, "Fe": 0.05, "B": -0.003}}}, "ground_state": {"method": "r²SCAN", "program": "dft", "energy_above_hull_meV_per_atom": 152, "magnetic_order": "ferromagnetic"}, "notes_on_the_results": {"notes": ["Spin–orbit coupling is added to the collinear state by second variation. In r²SCAN the spin moments within atomic spheres are Zr −0.22, Fe 2.33, B −0.13 μB.", "The easy axis is c. Spins at right angles to it, along a, cost 0.044 meV per magnetic atom more, so K = 0.362 MJ/m³, to within about 0.037 from the k-points and how they are summed.", "In meV per magnetic atom, the energy along a less that along c is made of +0.0233 from spin–orbit coupling in second variation with smearing, +0.0088 from removing the smearing and +0.0115 from the dipolar fields between the atoms (without a sample's shape). Half the change in each element's spin–orbit energy is Zr +0.0102, Fe +0.0137, B −0.0002. That splits what two elements cause together equally between them, and would add up to the first part if second order were exact.", "Orbital moments are means over a site's atoms, projected on orthogonalised (Löwdin) atomic orbitals, in second variation, and positive where parallel to the atom's spin.", "The dipolar part is summed over the spin density of the run without spin–orbit coupling. It leaves out each atom's field on itself, taking an atom to be all the points that lie nearest to it. With touching spheres as the atoms, it would be +0.0123 meV per magnetic atom, in place of +0.0115.", "In its projected form, r²SCAN sees the spin density only along the direction that is being tested, so a tilt of the spins away from that direction has no exchange field. Symmetry lets the spins cant when they lie along some of these directions. The projected form leaves out the energy of that canting, which can exceed the whole anisotropy, and reverse its sign.", "The finest k-mesh has 2,048 points. The directions' energies are summed on it by tetrahedra, which have no smearing but converge more slowly with the k-mesh. The density, the spin and orbital moments and the elements' shares have a Gaussian smearing of 0.1 eV. The PAW data and the cutoff, of 561 eV, are the defaults of the DFT code."]}, "run_times": {"this_property": ["r²SCAN single point (14 atoms, 256 k-points, spin-polarised): 27 s on 4 vCPUs (Intel Xeon).", "NumPy and SciPy, dipolar sum over the spin density: 7 s on 4 vCPUs (Intel Xeon).", "r²SCAN single point with force-theorem magnetic anisotropy, continued from the converged state (14 atoms, 256 k-points, 2,048-point k-mesh for the non-self-consistent bands, spin-polarised): 3.9 min on 4 vCPUs (Intel Xeon).", "Together these used 18 vCPU-minutes."]}}